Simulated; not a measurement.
{"formula": "La2Hf2O7", "space_group": "Fd-3m", "property": "band gap", "method": {"name": "HSE06, without phonons or spin–orbit coupling, but for the values that name the coupling", "program": "dft"}, "notes": ["The change that spin–orbit coupling makes to the gap is from HSE06 made self-consistent with it."], "caution": "The crystal's structure or ground state is in some doubt; see the notes after the results.", "values": {"band_gap_eV": 5.99, "gap_type": "direct", "valence_top_at": "Γ", "conduction_bottom_at": "Γ", "least_direct_gap_eV": 5.99, "band_gap_with_spin_orbit_eV": 5.9, "least_direct_gap_with_spin_orbit_eV": 5.9}, "measured": ["Measured on La2Hf2O7 (Fd-3m): band gap 5.6 eV (film, photoconductivity).", "Measured on La2Hf2O7 (pyrochlore, Fd-3m): optical gap 5.55 eV (film, indirect, annealed at 950 C, transmittance Tauc plot)."], "structure": {"origin_choice": 2, "cell": {"a": 10.774}, "sites": [["La", "16c", 0, 0, 0], ["Hf", "16d", 0.5, 0.5, 0.5], ["O", "8a", 0.125, 0.125, 0.125], ["O", "48f", 0.4201, 0.125, 0.125]], "relaxed_in": "r²SCAN", "starting_structure": "a calculated one from the Materials Project"}, "ground_state": {"method": "r²SCAN", "program": "dft", "energy_above_hull_meV_per_atom": 0, "band_gap_eV": 4.76, "band_gap_with_spin_orbit_eV": 4.7, "magnetic_order": "none"}, "notes_on_the_results": {"notes": ["The remaining notes are on the crystal's structure and ground state.", "Learned potentials relaxed some other structures of this formula and put them higher, and DFT didn't calculate them, so one may still be lower."], "on_the_method": {"known_error": "In our tests on crystals other than halides to which it gave 4 to 6 eV, HSE06 missed 14 measured band gaps by 0.4 eV on average, nearly always too narrow, and 28 edges of absorption by as much, either way."}}, "run_times": {"this_property": ["HSE06 single point with band energies (22 atoms, 16 k-points, bands at 1 k-point): 29 s on 16 vCPUs (AMD EPYC).", "HSE06+SOC single point with band energies (22 atoms, 16 k-points, bands at 1 k-point): 3.3 min on 32 vCPUs (Intel Xeon).", "Together these used 1.9 vCPU-hours."]}}